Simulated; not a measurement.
{"formula": "Li2TlPSe4", "space_group": "I-42m", "property": "band gap", "method": {"name": "HSE06, without phonons or spin–orbit coupling, but for the values that name the coupling", "program": "dft", "known_error": "In our tests on 150 semiconductors to which it gave 1 to 4 eV, HSE06 missed the measured gap by 0.3 eV on average, and was up to about 1 eV too narrow in ionic ones."}, "notes": ["HSE06's band edges were sought on its k-mesh, at points where the ground state's bands lie at or near their edges, and where its own levels pointed to a narrower gap. So a place that symmetry doesn't fix is usually taken from those bands, and is only rough.", "The change that spin–orbit coupling makes to the gap is from HSE06 made self-consistent with it.", "Coordinates of k are in the reciprocal axes of the conventional cell."], "values": {"band_gap_eV": 2.04, "gap_type": "indirect", "valence_top_at": "zone-boundary point k = (0.5, 0, 0.5)", "conduction_bottom_at": "zone-boundary point k = (0, 0, 1)", "least_direct_gap_eV": 2.28, "least_direct_gap_at": "near k = (0.8, 0, 0)", "band_gap_with_spin_orbit_eV": 2.04, "least_direct_gap_with_spin_orbit_eV": 2.19}, "structure": {"cell": {"a": 6.859, "c": 8.232}, "sites": [["Li", "4d", 0, 0.5, 0.25], ["Tl", "2a", 0, 0, 0], ["P", "2b", 0, 0, 0.5], ["Se", "8i", 0.1898, 0.1898, 0.3504]], "relaxed_in": "r²SCAN+rVV10", "starting_structure": "a calculated one from the Alexandria database"}, "ground_state": {"method": "r²SCAN+rVV10", "program": "dft", "energy_above_hull_meV_per_atom": 6, "band_gap_eV": 1.55, "band_gap_with_spin_orbit_eV": 1.55, "magnetic_order": "none"}, "run_times": {"this_property": ["HSE06 single point with band energies, 2 runs (8 atoms): 8 s (3×3×3 k-mesh, bands at 3 k-points) and 13 s (75 k-points, bands at 5 k-points) on 16 vCPUs (AMD EPYC).", "HSE06+SOC single point with band energies (8 atoms, 3×3×3 k-mesh, bands at 3 k-points): 77 s on 16 vCPUs (Intel Xeon).", "Together these used 26 vCPU-minutes."]}}